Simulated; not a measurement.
{"formula": "MnMoN2", "space_group": "P6_3/mmc", "property": "relaxed structure and formation energy", "method": {"name": "r²SCAN", "program": "dft", "known_error": "On compounds other than oxides and halides in our tests, it missed measured formation enthalpies by 0.06 eV per atom and volumes by 1.6% on average. Its competing phases and elements may have used any of our builds. Put on one zero, their energies agreed within 0.13 meV per atom in nine of ten, but about one magnetic run in fifty ended in another state."}, "notes": ["A learned potential took the relaxation's first steps, and DFT finished it. No distortion of lower symmetry was looked for, except any that an order of spins or orbitals brings, so the crystal may be unstable against one.", "The hull is built from a list of measured and predicted phases of these elements, in the same method. Most of those were relaxed by a learned potential and then loosely by DFT, which in a few left the potential's cell as it was.", "In our tests the cohesive energies of 22 transition metals missed by 0.4 eV per atom on average, and a compound carries its elements' errors in proportion.", "Its gap is called direct or indirect in the zone of the magnetic cell, which is 4 times as large as the crystal's primitive cell and folds its bands.", "r²SCAN can choose the wrong magnetic order, or give one to a crystal that really has none."], "caution": "Some of these results are doubtful; see the notes after them.", "structure": {"cell": {"a": 2.926, "c": 10.763}, "sites": [["Mn", "2a", 0, 0, 0], ["Mo", "2c", "1/3", "2/3", 0.25], ["N", "4f", "1/3", "2/3", 0.6303]], "relaxed_in": "r²SCAN", "before_relaxation": {"source": "a calculated one from the Materials Cloud three-dimensional crystals database, as copied in the data set Massive Atomic Diversity", "space_group": "P6_3/mmc", "cell": {"a": 2.878, "c": 10.243}, "sites": [["Mn", "2a", 0, 0, 0], ["Mo", "2c", "1/3", "2/3", 0.25], ["N", "4f", "1/3", "2/3", 0.6217]]}}, "values": {"formation_energy_eV_per_atom": -0.646, "energy_above_hull_meV_per_atom": 0, "cohesive_energy_eV_per_atom": 5.26, "band_gap_eV": 0.76, "gap_is_direct": false, "least_direct_gap_eV": 1.06, "density_g_per_cm3": 7.45, "volume_Å3_per_atom": 9.98, "magnetic_order": "antiferromagnetic", "kind_of_order_is_decided_in_this_method": true, "net_moment_μB_per_formula_unit": 0.0, "dimensions_of_bonding": 3, "is_polar": false, "nearest_neighbours_Å": {"Mo–N": 2.12, "Mn–N": 2.2}, "neighbours": {"Mn": "6 N at 2.20 Å, 6 Mn at 2.93 Å and 6 Mo at 3.18 Å [MnN₆ octahedron, angles 84 to 96°]", "Mo": "6 N at 2.12 Å, 6 Mo at 2.93 Å and 6 Mn at 3.18 Å [MoN₆ trigonal prism]", "N": "3 Mo at 2.12 Å and 3 Mn at 2.20 Å"}, "lowest_mixture_of_other_formulas": [{"formula": "Mo5N6", "space_group": "P6_3/mcm", "share_of_atoms": 0.55, "formation_energy_eV_per_atom": -0.595, "structure_is_by_analogy": true}, {"formula": "Mn3N2", "space_group": "I4/mmm", "share_of_atoms": 0.25, "formation_energy_eV_per_atom": -0.585, "structure_is_from": "the Materials Project"}, {"formula": "MnN", "space_group": "Fm-3m", "share_of_atoms": 0.2, "formation_energy_eV_per_atom": -0.587, "structure_is_from": "the Materials Project"}], "energy_above_that_mixture_meV_per_atom": -55}, "notes_on_the_results": {"notes": ["Through its 6 N, Mn shares edges with 6 Mn and 6 Mo, and corners with 6 Mo. Through its 6 N, Mo shares edges with 6 Mn and 6 Mo, and corners with 6 Mn.", "The formation energy is relative to antiferromagnetic δ-Mn (lower in r²SCAN than its usual form), bcc Mo and N₂ molecules.", "Another structure of this formula, one from the Materials Project in space group Pbcm, lies 11 meV per atom above the crystal.", "The relaxed crystal is itself among the listed phases, one from our own calculations.", "A non-collinear magnetic order, of which none was calculated, is likely to be lower.", "In its magnetic order, a distortion shifts atoms by up to 0.06 Å, which is averaged out in the structure that is given. Before that averaging, Mn has 6 N (2 at 2.16, 2 at 2.20 and 2 at 2.23 Å).", "Without a U, the gap in r²SCAN of a compound with moments on an open d shell can be several times too narrow."]}, "run_times": {"relaxation_and_ground_state": ["r²SCAN single point, 10 runs (spin-polarised): from 5 s (8 atoms, 192 k-points) to 15 s (16 atoms, 200 k-points, light settings) on 4 vCPUs (AMD EPYC), summing to 80 s.", "r²SCAN single point, 7 runs (spin-polarised): from 10 s (32 atoms, 108 k-points, light settings) to 20 s (32 atoms, 192 k-points) on 16 vCPUs (AMD EPYC), summing to 95 s.", "r²SCAN relaxation, 4 runs (spin-polarised, 6 steps): from 8 s (8 atoms, 676 k-points) to 26 s (32 atoms, 72 k-points) on 16 vCPUs (AMD EPYC), summing to 61 s.", "r²SCAN single point with band energies, 3 runs (32 atoms, 192 k-points, spin-polarised): from 23 s (bands at 6 k-points) to 40 s (bands at 99 k-points) on 16 vCPUs (AMD EPYC), summing to 91 s.", "Together these used 71 vCPU-minutes."]}}